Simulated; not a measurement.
{"material": "amorphous SiO₂/largely crystalline HfO₂ with an oxide layer of Ga, at 10.9×10¹⁴ cations/cm²", "family": "thinner and thicker dipole layers between amorphous silica and largely crystalline hafnia", "design": {"dopant": "Ga", "codopant": null, "share": 50, "cations": 12}, "added_cations_1e14_per_cm2": {"Ga": 10.88}, "method": "Learned potentials made this structure. NEP89 quenched the two films, and PET-MAD relaxed them, and then, with every mass set to 25 u, melted the middle of the stack at 5000 K, held it at 3200 K for 4.5 ps, cooled it to 1400 K in 9 ps and then to 100 K, and relaxed it. r²SCAN at 500 eV (PAW, Γ point, dipole correction) then relaxed it for up to 12 steps, towards 0.12 eV/Å. Atoms tagged 0 stayed where the potentials put them, and those tagged 2 moved as one body. The undoped stacks' and crystalline oxides' values were calculated beforehand in the DFT code, with the same PAW files. A threshold shift is the vacuum step of a blank, which is the same stack with a layer of HfO₂, less this stack's. The blank's layer has as many cations as this one. What HSE06 adds to the blank is taken from a blank with eight. No cell was tested for whether bonds still join the silica to the hafnia.", "check_against_measurements": "At this dose the method failed its check. With La, Al and Y, mean shifts from the blank were 0.37 V off, where predicting no shift gives 0.29, though the three came out in the measured order. From the stack with no layer, which wasn't the check's zero, they were 0.20 V off. The measured values were interpolated or scaled from other doses, and the other elements and quantities are unchecked at this one. No measured shift was compared for Ga.", "limits": "There is no silicon channel, gate metal or fixed charge, and the layer was put at the interface by hand. The potentials have no explicit long-range electrostatics. PET-MAD's energies favour large dipoles more than r²SCAN's do, so it probably exaggerates differences between layers. The slab's free faces can set its gap. The melt's height is fixed by an assumed volume for each oxide, which the added thickness mostly repeats.", "note": "This is one small glass. Its step scatters from glass to glass by 0.6 to 1.2 V, depending on the layer, so only the mean of many is a prediction. A state's shares are as the DFT code divides it among the atoms, and another division would give other shares.", "zero_of_the_shifts": "The blank only adds HfO₂ to HfO₂, which should shift nothing, yet its vacuum step lies 0.41 ± 0.05 V from that of the stack with no layer, for an unknown cause. So the zero of these shifts is unsure by about that much, and those from the blank were mostly more negative than the measured ones.", "threshold_shift_of_all_cells_V": {"mean": 0.132, "standard_error": 0.076, "cells": 128, "mean_from_the_stack_with_no_layer": 0.542}, "r2SCAN": {"vacuum_step_hafnia_less_silica_eV": -1.48, "slab_gap_eV": 3.616, "highest_filled_state_shares": {"O": 0.93, "Si": 0.07, "Hf": 0.0, "Ga": 0.0}, "lowest_empty_state_shares": {"O": 0.55, "Si": 0.01, "Hf": 0.12, "Ga": 0.31}, "threshold_shift_V": 0.243, "largest_force_left_eV_per_angstrom": 0.116, "dopants": {"Ga": {"effective_coordination_number": 4.25, "oxygen_bond_angstrom": 1.876, "share_of_its_oxygens_on_Si": 0.12, "share_of_its_oxygens_on_Hf": 0.76}}, "Si_O_Si_bridges": 45, "oxygens_on_one_Si": 5, "O_O_bonds": 0}, "structure_from_the_learned_potentials": {"cell_angstrom": [10.5, 10.5, 30.0], "elements": "O Si O O Si Si O O O O O Si O Si O Si O O Si O O O O Si Si O Si O Si O Si O O O Si Si O O Si O O O Si O Si O Si Si Si O O O Si Si O O O Si O O O O O O O Si O O O O O O O O O Hf Hf O O O O O O O O Hf O O O O O O O Hf O O O O O O Hf Hf O O O O Hf O Hf Hf O O O Hf Hf O O O O Hf O O O Hf O Hf O O O Hf Hf Hf O Hf O Hf O Hf Hf Hf Hf O O Hf O O O Ga O Ga Ga O Ga Ga Ga O O Ga O O O Ga O O O Ga O Ga O Ga O Ga O O", "tags": "100000110010011000101101101111001010101110010001001100001110001000001010212211122222122112221212211112211111122111121221112122222222221111221111111111111111111111111111111111", "positions_angstrom": [[8.464, 9.327, 9.797], [5.124, 1.172, 6.398], [5.323, 3.706, 8.736], [8.865, 1.651, 6.101], [7.66, 2.62, 6.62], [10.136, 1.412, 7.071], [7.926, 1.071, 12.456], [3.857, 0.67, 10.426], [8.237, 4.099, 6.367], [4.528, 6.225, 8.742], [10.108, 7.868, 12.763], [8.641, 9.618, 8.228], [7.549, 8.554, 5.376], [3.857, 1.364, 11.917], [3.9, 2.958, 11.912], [0.167, 6.698, 8.762], [8.772, 8.165, 7.526], [3.753, 8.69, 9.203], [2.951, 10.058, 9.64], [9.89, 0.076, 7.949], [8.913, 4.214, 10.094], [5.244, 0.931, 12.642], [0.75, 8.021, 7.966], [9.578, 6.781, 11.728], [1.5, 10.182, 12.329], [2.434, 0.303, 8.261], [7.382, 8.469, 10.678], [8.038, 7.235, 11.46], [2.918, 4.215, 11.65], [3.225, 4.542, 10.105], [5.025, 7.752, 8.786], [9.002, 6.321, 5.557], [6.38, 1.639, 10.379], [10.246, 2.674, 8.099], [9.453, 1.407, 12.05], [6.013, 2.256, 8.932], [10.465, 0.212, 12.409], [3.163, 4.462, 7.338], [9.407, 2.916, 9.491], [1.339, 3.826, 11.772], [6.6, 9.588, 11.527], [3.552, 1.296, 6.017], [1.809, 5.321, 7.036], [2.495, 0.934, 12.641], [9.44, 5.14, 6.586], [1.423, 5.681, 8.589], [2.34, 0.419, 6.652], [0.164, 4.063, 12.88], [8.935, 7.883, 5.917], [7.305, 10.165, 7.503], [1.819, 9.688, 10.773], [3.262, 3.966, 15.768], [4.047, 4.688, 8.73], [1.264, 8.144, 6.416], [5.156, 1.198, 8.036], [0.493, 4.634, 6.316], [6.258, 7.804, 9.769], [6.549, 0.688, 11.722], [9.565, 1.613, 10.422], [9.471, 5.82, 8.063], [0.996, 1.225, 6.246], [10.416, 8.448, 5.513], [9.771, 5.351, 12.474], [2.024, 6.709, 6.17], [6.22, 2.295, 5.908], [6.49, 9.203, 6.455], [7.465, 2.416, 8.224], [5.609, 8.139, 7.31], [10.364, 6.958, 10.307], [2.268, 9.375, 6.129], [9.775, 2.731, 12.89], [5.518, 10.246, 5.72], [4.411, 5.056, 24.574], [2.999, 4.749, 20.711], [6.896, 10.304, 22.806], [8.371, 3.305, 24.193], [9.455, 6.885, 20.492], [3.011, 8.657, 20.736], [1.84, 6.804, 15.044], [1.646, 3.302, 22.808], [4.413, 8.554, 24.571], [6.893, 3.306, 22.811], [9.618, 3.313, 22.606], [4.414, 1.555, 24.571], [1.828, 9.188, 13.556], [5.781, 5.056, 23.101], [4.371, 10.307, 22.614], [8.807, 3.425, 15.694], [6.101, 3.326, 19.28], [1.646, 6.802, 22.81], [1.971, 1.55, 24.621], [9.666, 1.557, 24.56], [9.007, 2.721, 18.202], [0.532, 5.052, 23.093], [10.055, 8.168, 15.747], [7.225, 8.556, 24.622], [1.97, 5.049, 24.623], [3.025, 1.687, 20.508], [7.346, 6.581, 15.134], [5.472, 8.514, 20.85], [4.108, 10.315, 20.432], [0.535, 8.551, 23.09], [4.367, 6.807, 22.615], [8.349, 5.126, 20.05], [2.735, 10.331, 18.869], [10.232, 7.417, 18.743], [6.119, 7.194, 16.528], [0.218, 10.355, 19.01], [1.503, 1.441, 19.142], [0.536, 1.551, 23.09], [7.226, 1.554, 24.621], [6.893, 7.313, 18.487], [0.271, 1.582, 20.894], [6.808, 1.416, 19.233], [4.335, 3.276, 20.41], [1.971, 8.553, 24.621], [0.256, 8.604, 20.985], [6.895, 6.804, 22.811], [1.648, 10.302, 22.805], [0.042, 3.63, 17.022], [5.513, 5.183, 20.981], [1.836, 8.112, 17.317], [9.664, 5.057, 24.567], [9.481, 3.305, 20.406], [9.666, 8.553, 24.562], [8.372, 6.803, 24.194], [4.366, 3.31, 22.616], [9.618, 6.806, 22.606], [7.224, 5.054, 24.624], [3.116, 3.301, 24.2], [8.372, 10.303, 24.191], [5.783, 1.554, 23.099], [9.622, 10.305, 22.606], [3.118, 10.301, 24.197], [8.24, 8.439, 20.772], [6.533, 5.298, 19.117], [0.617, 3.439, 19.136], [1.517, 8.682, 19.276], [3.118, 6.801, 24.2], [5.784, 8.555, 23.099], [3.891, 6.717, 20.583], [1.584, 5.209, 17.603], [0.189, 5.125, 20.959], [9.381, 10.304, 20.518], [7.021, 9.141, 16.392], [2.079, 6.77, 19.69], [5.454, 10.261, 18.831], [8.229, 1.896, 16.531], [1.416, 2.086, 17.12], [0.382, 6.918, 17.031], [6.809, 8.793, 19.567], [0.801, 4.25, 14.39], [1.545, 5.024, 19.593], [0.632, 7.995, 14.187], [3.241, 2.335, 16.639], [5.526, 1.427, 20.899], [6.674, 5.097, 17.142], [8.764, 9.412, 16.044], [7.967, 10.214, 19.064], [4.55, 6.012, 18.753], [3.195, 5.303, 12.818], [5.433, 10.392, 16.798], [4.661, 8.733, 16.284], [9.72, 5.504, 16.767], [6.615, 1.422, 17.17], [2.484, 5.067, 14.473], [4.08, 0.892, 16.156], [3.538, 5.016, 17.375], [4.228, 6.298, 16.164], [3.12, 7.808, 16.063], [9.27, 0.591, 15.899], [8.093, 5.129, 15.905], [3.58, 3.307, 18.348], [8.268, 1.691, 20.643]]}, "structure_after_r2SCAN": {"cell_angstrom": [10.5, 10.5, 30.0], "elements": "O Si O O Si Si O O O O O Si O Si O Si O O Si O O O O Si Si O Si O Si O Si O O O Si Si O O Si O O O Si O Si O Si Si Si O O O Si Si O O O Si O O O O O O O Si O O O O O O O O O Hf Hf O O O O O O O O Hf O O O O O O O Hf O O O O O O Hf Hf O O O O Hf O Hf Hf O O O Hf Hf O O O O Hf O O O Hf O Hf O O O Hf Hf Hf O Hf O Hf O Hf Hf Hf Hf O O Hf O O O Ga O Ga Ga O Ga Ga Ga O O Ga O O O Ga O O O Ga O Ga O Ga O Ga O O", "tags": "100000110010011000101101101111001010101110010001001100001110001000001010212211122222122112221212211112211111122111121221112122222222221111221111111111111111111111111111111111", "positions_angstrom": [[8.45, 9.34, 9.802], [5.124, 1.172, 6.398], [5.323, 3.706, 8.736], [8.865, 1.651, 6.101], [7.66, 2.62, 6.62], [10.136, 1.412, 7.071], [8.025, 1.074, 12.432], [3.912, 0.754, 10.418], [8.237, 4.099, 6.367], [4.528, 6.225, 8.742], [10.046, 8.179, 12.456], [8.641, 9.618, 8.228], [7.549, 8.554, 5.376], [3.963, 1.5, 11.897], [3.941, 3.1, 11.929], [0.167, 6.698, 8.762], [8.772, 8.165, 7.526], [3.753, 8.69, 9.203], [3.014, 10.104, 9.637], [9.89, 0.076, 7.949], [9.03, 4.222, 10.152], [5.343, 1.057, 12.626], [0.75, 8.021, 7.966], [9.552, 6.885, 11.665], [1.646, 10.337, 12.341], [2.434, 0.303, 8.261], [7.366, 8.491, 10.688], [7.988, 7.199, 11.409], [2.898, 4.299, 11.584], [3.15, 4.465, 10.02], [5.025, 7.752, 8.786], [9.002, 6.321, 5.557], [6.445, 1.643, 10.366], [10.246, 2.674, 8.099], [9.544, 1.478, 12.079], [6.013, 2.256, 8.932], [10.618, 0.354, 12.516], [3.163, 4.462, 7.338], [9.504, 2.928, 9.526], [1.336, 3.869, 11.774], [6.628, 9.613, 11.58], [3.552, 1.296, 6.017], [1.809, 5.321, 7.036], [2.63, 1.062, 12.662], [9.44, 5.14, 6.586], [1.423, 5.681, 8.589], [2.34, 0.419, 6.652], [0.162, 4.183, 12.858], [8.935, 7.883, 5.917], [7.305, 10.165, 7.503], [1.91, 9.774, 10.82], [3.473, 4.44, 15.321], [4.047, 4.688, 8.73], [1.264, 8.144, 6.416], [5.156, 1.198, 8.036], [0.493, 4.634, 6.316], [6.222, 7.86, 9.793], [6.632, 0.72, 11.715], [9.691, 1.623, 10.448], [9.471, 5.82, 8.063], [0.996, 1.225, 6.246], [10.416, 8.448, 5.513], [9.844, 5.548, 12.541], [2.024, 6.709, 6.17], [6.22, 2.295, 5.908], [6.49, 9.203, 6.455], [7.465, 2.416, 8.224], [5.609, 8.139, 7.31], [10.369, 6.964, 10.283], [2.268, 9.375, 6.129], [9.768, 2.857, 12.856], [5.518, 10.246, 5.72], [4.406, 5.634, 23.955], [3.017, 5.327, 20.132], [6.89, 10.883, 22.188], [8.365, 3.884, 23.575], [9.454, 7.456, 19.894], [3.023, 9.223, 20.118], [1.509, 7.066, 14.74], [1.64, 3.88, 22.189], [4.408, 9.132, 23.952], [6.888, 3.885, 22.192], [9.613, 3.892, 21.987], [4.408, 2.133, 23.952], [1.946, 9.305, 13.59], [5.776, 5.634, 22.482], [4.366, 10.886, 21.995], [8.747, 4.004, 15.116], [6.106, 3.892, 18.66], [1.641, 7.38, 22.191], [1.966, 2.128, 24.002], [9.66, 2.136, 23.941], [8.913, 3.235, 17.643], [0.527, 5.631, 22.474], [9.917, 8.69, 15.455], [7.22, 9.135, 24.003], [1.965, 5.628, 24.004], [3.032, 2.236, 19.989], [7.35, 7.169, 14.58], [5.489, 9.082, 20.237], [4.126, 10.883, 19.824], [0.53, 9.13, 22.472], [4.362, 7.386, 21.997], [8.348, 5.708, 19.428], [2.759, 10.922, 18.284], [10.261, 7.973, 18.174], [6.023, 7.758, 15.889], [0.245, 10.932, 18.418], [1.528, 2.024, 18.602], [0.531, 2.13, 22.471], [7.221, 2.133, 24.002], [6.843, 7.872, 17.853], [0.257, 2.156, 20.3], [6.836, 1.994, 18.59], [4.343, 3.826, 19.813], [1.966, 9.132, 24.003], [0.26, 9.176, 20.374], [6.89, 7.383, 22.193], [1.643, 10.881, 22.186], [0.04, 4.134, 16.403], [5.524, 5.777, 20.345], [1.866, 8.688, 16.712], [9.659, 5.636, 23.948], [9.44, 3.862, 19.782], [9.661, 9.132, 23.943], [8.366, 7.382, 23.576], [4.361, 3.889, 21.997], [9.613, 7.385, 21.987], [7.219, 5.633, 24.005], [3.111, 3.88, 23.581], [8.367, 10.882, 23.573], [5.778, 2.133, 22.481], [9.616, 10.884, 21.987], [3.113, 10.88, 23.578], [8.231, 9.016, 20.13], [6.543, 5.859, 18.499], [0.575, 3.995, 18.548], [1.539, 9.256, 18.652], [3.112, 7.38, 23.581], [5.779, 9.134, 22.48], [3.892, 7.296, 19.97], [1.617, 5.704, 17.05], [0.186, 5.693, 20.355], [9.386, 10.863, 19.89], [6.952, 9.696, 15.86], [2.079, 7.326, 19.089], [5.476, 10.812, 18.22], [8.172, 2.476, 15.925], [1.431, 2.61, 16.592], [0.47, 7.344, 16.543], [6.806, 9.37, 18.914], [0.863, 4.402, 14.344], [1.551, 5.563, 19.026], [0.392, 8.34, 13.956], [3.257, 2.834, 16.177], [5.549, 1.994, 20.272], [6.567, 5.654, 16.515], [8.719, 10.007, 15.779], [8.014, 10.764, 18.371], [4.546, 6.586, 18.105], [3.119, 5.575, 12.535], [5.407, 10.922, 16.17], [4.616, 9.295, 15.569], [9.679, 6.0, 16.325], [6.557, 1.982, 16.53], [2.479, 5.528, 14.222], [4.022, 1.397, 15.58], [3.574, 5.597, 16.82], [4.057, 6.9, 15.445], [2.994, 8.492, 15.274], [9.251, 1.147, 15.406], [8.069, 5.713, 15.383], [3.536, 3.811, 17.866], [8.259, 2.219, 20.042]]}, "run_times": ["melt and quench of 2 cells with the learned potential PET-MAD, 64 runs (174 atoms): 2,351 to 6,699 s each on 4 vCPUs (AMD EPYC, Intel Xeon).", "r²SCAN relaxation, 128 runs (174 atoms): 99 to 1,350 s each on 16 vCPUs (AMD EPYC, Intel Xeon).", "HSE06 single point, 4 runs (174 atoms): 418 to 975 s each on 16 vCPUs (AMD EPYC, Intel Xeon)."]}